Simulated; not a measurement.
{"material": "I4/mcm Ta₅Si₃(110) on Fm-3m PaN(110)", "family": "joints between two conductors", "design": {"substrate": "PaN", "film": "Ta5Si3", "fit": 1}, "method": "One abrupt interface between two stoichiometric slabs in vacuum, at 0 K, with the film strained to the substrate. Indices are on the axes of each space group's standard setting. Each crystal was relaxed beforehand in r²SCAN+rVV10 in VASP. The learned potential PET-MAD ranked its faces and endings, and with D3 chose the arrangement, and but for magnetic metals and some other magnets set the film's thinning and inner displacements and each slab's far face, which DFT holds as they are. r²SCAN+rVV10 in our DFT code (PAW, 480 eV, dipole correction) relaxed up to 6 Å on each side of the interface, and the same atoms of each slab alone, for up to three pairs of endings. The values are those of the pair with the highest work of separation less the cost of its two cuts, which is the potential's less what the bare slabs gain in DFT.", "check_against_measurements": {"summary": "The works were compared with published values for 30 pairs. The 6 pairs of solid elements, whose values rest on estimated surface energies, were 0.27 J/m² off (root mean square), but the 24 of a metal on a carbide, nitride or boride, mostly measured as liquid drops and then raised by 28% (the median by which the solid metals' calculated surface energies exceed their liquids' measured surface tensions), were 1.3 J/m² too high on average, and their differences hardly beat predicting none (1.15 against 1.26 J/m²). The work functions of 41 faces, nearly all of elements, were 0.31 eV off, and 0.11 eV too low on average. Works between other compounds, and the distance, are unchecked. About a fifth of the library was added after this comparison: most of its magnets, ordered alloys and semimetals, every crystal of over 24 atoms, and those with Pr, Nd or a noble gas.", "properties": {"work of separation": {"bar": "missed, with an error in a change of 1.18 J/m², against a bar of 0.45 and 1.44 for predicting no change", "least_change_taken_as_resolved": "1.45 J/m²"}, "contact potential": {"bar": "missed, with an error in a change of 0.41 eV, against a bar of 0.30 and 0.82 for predicting no change", "least_change_taken_as_resolved": "0.45 eV"}}}, "warnings": ["Nothing tests how far the two crystals would react in time, or whether this interface could be grown. Other faces, endings or oxygen contents can give very different values."], "substrate": {"formula": "PaN", "space_group": "Fm-3m", "lattice_lengths_A": [4.935, 4.935, 4.935], "face": "(110)", "cells_in_the_ending": 1, "outer_planes_before_relaxing": "PaN, PaN at 1.7 Å", "on_the_relaxed_bare_face": "each element's outermost atom lies at a depth of 0.0 Å for Pa and 0.2 Å for N", "bare_work_function_eV": 2.81}, "film": {"formula": "Ta5Si3", "space_group": "I4/mcm", "lattice_lengths_A": [9.935, 9.935, 5.081], "face": "(110)", "cells_in_the_ending": 1, "outer_planes_before_relaxing": "Ta₂Si, Ta₂ at 1.1 Å, Ta₂Si₂ at 2.5 Å", "on_the_relaxed_bare_face": "each element's outermost atom lies at a depth of 0.0 Å for Si and 0.1 Å for Ta", "note": "The lattice lengths are the unstrained crystal's, and the bare levels the strained film's.", "bare_work_function_eV": 4.11}, "fit": "2 cells of Ta₅Si₃(110) on 4 of PaN(110), with [001] along [001], in 68.9 Å² and 120 atoms; the film is strained by −0.7% and −2.9% in the plane and +1.1% along its normal", "values": {"work_of_separation_J_per_m2": 3.55, "shortest_distance_across_A": 2.1, "contact_potential_eV": 1.3}, "standard_errors": {}, "definitions": {"work_of_separation_J_per_m2": "The energy to part the interface into two relaxed slabs, with the film still strained.", "shortest_distance_across_A": "The shortest distance between an atom of the substrate and one of the film.", "contact_potential_eV": "The film's work function less the substrate's, on the bare faces that join."}, "search": ["the learned potential PET-MAD, with D3's dispersion, relaxed 30 placings of 3 pairs of endings, and has a work of separation of 3.78 J/m² for this one", "PaN ends, before relaxing and in one cell of its face, in PaN, PaN at 1.7 Å", "Ta₅Si₃ ends, before relaxing and in one cell of its face, in Ta₂Si, Ta₂ at 1.1 Å, Ta₂Si₂ at 2.5 Å"], "other_endings": ["in the same DFT with Ta₅Si₃ ending in Ta₂, Ta₂Si at 1.0 Å, Si₂ at 2.1 Å, which ranks 0.51 J/m² behind: contact potential +1.43 eV and work of separation 3.08 J/m², with a bare work function of 4.24 eV for Ta₅Si₃ and Ta–N nearest across (its joined cell's furthest atom, of N, moved 0.63 Å)", "in the same DFT with Ta₅Si₃ ending in Si₂, Ta₂Si at 1.1 Å, Ta₂ at 2.1 Å, which ranks 0.69 J/m² behind: contact potential +2.08 eV and work of separation 2.86 J/m², with a bare work function of 4.89 eV for Ta₅Si₃ and Ta–N nearest across (its joined cell's furthest atom, of N, moved 0.51 Å)"], "bonding": "shortest distance across 2.10 Å (Ta–N, the film's atom first); contacts within 1.17 times their covalent radii and 0.7 Å of both atoms' shortest: Ta–N 5.8 per nm² at 2.10 Å, Si–Pa 5.8 per nm² at 2.89–2.90 Å, Ta–Pa 5.8 per nm² at 3.19 Å", "structure": {"cell_A": [[0.0, 4.935, 0.0], [-13.959, 0.0, 0.0], [0.0, 0.0, 40.32]], "symbols": "Pa N Pa N Pa N Pa N Pa N Pa N Pa N Pa N Pa N Pa N Pa N Pa N Pa N Pa N Pa N Pa N Pa N Pa N Pa N Pa N Pa N Pa N Pa N Pa N Pa N Pa N Pa N Pa N Si Si Ta Ta Si Ta Ta Ta Ta Si Si Ta Ta Si Ta Ta Si Si Ta Ta Si Ta Ta Ta Ta Si Si Ta Ta Si Ta Ta Si Si Ta Ta Si Ta Ta Ta Ta Si Si Ta Ta Si Ta Ta Si Si Ta Ta Si Ta Ta Ta Ta Si Si Ta Ta Si Ta Ta", "substrate_atoms": 56, "positions_from_the_learned_potential_A": [[-10.46, 4.9, 7.44], [-10.46, 2.54, 7.56], [-8.72, 2.45, 9.0], [-8.73, 4.93, 8.97], [-10.46, 0.0, 10.8], [-10.47, 2.48, 10.88], [-8.72, 2.47, 12.56], [-8.72, 4.94, 12.56], [-10.45, 4.82, 14.31], [-10.47, 2.34, 14.29], [-8.73, 2.16, 16.13], [-8.74, 4.66, 16.17], [-10.59, 4.48, 17.7], [-10.48, 2.01, 17.63], [-6.97, 4.9, 7.44], [-6.98, 2.54, 7.56], [-5.23, 2.45, 9.0], [-5.24, 4.93, 8.97], [-6.97, 0.0, 10.8], [-6.98, 2.48, 10.88], [-5.23, 2.47, 12.56], [-5.23, 4.94, 12.56], [-7.0, 4.82, 14.3], [-7.0, 2.35, 14.3], [-5.24, 2.48, 16.09], [-5.24, 0.03, 15.92], [-6.89, 4.49, 17.69], [-6.98, 2.03, 17.62], [-3.48, 4.9, 7.44], [-3.49, 2.54, 7.56], [-1.74, 2.45, 9.0], [-1.75, 4.93, 8.97], [-3.48, 0.0, 10.8], [-3.49, 2.48, 10.88], [-1.74, 2.47, 12.56], [-1.74, 4.94, 12.56], [-3.47, 0.13, 14.3], [-3.49, 2.62, 14.3], [-1.75, 2.76, 16.13], [-1.76, 0.28, 16.15], [-3.6, 0.46, 17.7], [-3.51, 2.93, 17.63], [-13.95, 4.9, 7.44], [-13.95, 2.54, 7.56], [-12.21, 2.45, 9.0], [-12.22, 4.93, 8.97], [-13.95, 0.0, 10.8], [-13.96, 2.48, 10.88], [-12.21, 2.47, 12.56], [-12.21, 4.94, 12.56], [-0.02, 0.12, 14.3], [-0.01, 2.61, 14.3], [-12.21, 2.48, 16.09], [-12.24, 0.03, 15.92], [-13.88, 0.45, 17.69], [-13.95, 2.92, 17.62], [-5.22, 2.47, 32.88], [-5.22, 0.01, 32.88], [-0.3, 1.24, 31.79], [-3.17, 1.24, 31.79], [-1.73, 3.71, 31.77], [-4.22, 3.71, 30.74], [-13.21, 3.71, 30.74], [-1.74, 2.48, 29.32], [-1.74, 0.0, 29.32], [-13.39, 1.24, 29.31], [-4.04, 1.24, 29.31], [-13.2, 3.71, 27.86], [-4.23, 3.71, 27.86], [-1.73, 3.71, 26.98], [-3.16, 1.24, 26.8], [-0.31, 1.24, 26.8], [-5.22, 0.01, 25.77], [-5.22, 2.48, 25.77], [-0.31, 3.65, 24.76], [-3.16, 3.65, 24.76], [-1.73, 1.17, 24.57], [-4.24, 1.19, 23.67], [-13.19, 1.18, 23.67], [-1.73, 4.78, 22.3], [-1.74, 2.31, 22.2], [-13.4, 3.56, 22.23], [-4.03, 3.56, 22.23], [-13.19, 1.04, 20.8], [-4.24, 1.05, 20.81], [-1.74, 0.86, 19.91], [-3.22, 3.32, 19.71], [-0.24, 3.31, 19.7], [-12.2, 0.0, 32.88], [-12.2, 2.47, 32.88], [-7.28, 3.71, 31.79], [-10.15, 3.71, 31.79], [-8.71, 1.24, 31.77], [-11.2, 1.24, 30.74], [-6.23, 1.24, 30.74], [-8.72, 0.01, 29.32], [-8.72, 2.47, 29.32], [-6.41, 3.71, 29.31], [-11.02, 3.71, 29.31], [-6.22, 1.24, 27.86], [-11.21, 1.24, 27.86], [-8.71, 1.24, 26.98], [-10.14, 3.71, 26.8], [-7.29, 3.71, 26.8], [-12.2, 2.48, 25.77], [-12.2, 0.01, 25.77], [-7.29, 1.3, 24.76], [-10.14, 1.3, 24.76], [-8.71, 3.78, 24.57], [-11.21, 3.77, 23.67], [-6.22, 3.77, 23.67], [-8.71, 2.64, 22.2], [-8.72, 0.16, 22.3], [-6.42, 1.38, 22.23], [-11.01, 1.38, 22.23], [-6.21, 3.91, 20.8], [-11.22, 3.9, 20.81], [-8.72, 4.09, 19.91], [-10.2, 1.63, 19.71], [-7.22, 1.64, 19.7]], "relaxed_positions_A": [[-10.46, 4.9, 7.44], [-10.46, 2.54, 7.56], [-8.72, 2.45, 9.0], [-8.73, 4.93, 8.97], [-10.46, 0.0, 10.8], [-10.47, 2.48, 10.88], [-8.72, 2.47, 12.56], [-8.72, 4.94, 12.56], [-10.46, 4.86, 14.3], [-10.44, 2.36, 14.3], [-8.72, 2.22, 16.1], [-8.72, 4.73, 16.13], [-10.56, 4.5, 17.73], [-10.54, 2.04, 17.66], [-6.97, 4.9, 7.44], [-6.98, 2.54, 7.56], [-5.23, 2.45, 9.0], [-5.24, 4.93, 8.97], [-6.97, 0.0, 10.8], [-6.98, 2.48, 10.88], [-5.23, 2.47, 12.56], [-5.23, 4.94, 12.56], [-6.99, 4.86, 14.3], [-7.0, 2.36, 14.3], [-5.24, 2.47, 16.02], [-5.23, 0.01, 16.0], [-6.88, 4.5, 17.73], [-6.9, 2.04, 17.66], [-3.48, 4.9, 7.44], [-3.49, 2.54, 7.56], [-1.74, 2.45, 9.0], [-1.75, 4.93, 8.97], [-3.48, 0.0, 10.8], [-3.49, 2.48, 10.88], [-1.74, 2.47, 12.56], [-1.74, 4.94, 12.56], [-3.48, 0.08, 14.3], [-3.47, 2.57, 14.3], [-1.75, 2.72, 16.1], [-1.75, 0.2, 16.13], [-3.59, 0.44, 17.73], [-3.56, 2.91, 17.66], [-13.95, 4.9, 7.44], [-13.95, 2.54, 7.56], [-12.21, 2.45, 9.0], [-12.22, 4.93, 8.97], [-13.95, 0.0, 10.8], [-13.96, 2.48, 10.88], [-12.21, 2.47, 12.56], [-12.21, 4.94, 12.56], [-0.01, 0.08, 14.3], [-0.02, 2.57, 14.3], [-12.21, 2.47, 16.02], [-12.22, 0.01, 16.0], [-13.86, 0.44, 17.73], [-13.89, 2.9, 17.66], [-5.23, 2.47, 32.92], [-5.23, 0.0, 32.91], [-0.31, 1.23, 31.82], [-3.18, 1.23, 31.82], [-1.74, 3.7, 31.8], [-4.23, 3.7, 30.78], [-13.22, 3.7, 30.78], [-1.74, 2.48, 29.36], [-1.75, -0.0, 29.36], [-13.4, 1.24, 29.35], [-4.05, 1.24, 29.34], [-13.21, 3.71, 27.89], [-4.24, 3.71, 27.9], [-1.74, 3.7, 27.02], [-3.17, 1.24, 26.83], [-0.32, 1.24, 26.83], [-5.23, 0.01, 25.8], [-5.23, 2.47, 25.81], [-0.31, 3.66, 24.78], [-3.17, 3.66, 24.78], [-1.74, 1.16, 24.62], [-4.24, 1.19, 23.69], [-13.21, 1.19, 23.69], [-1.74, 4.79, 22.31], [-1.74, 2.31, 22.26], [-13.4, 3.56, 22.24], [-4.04, 3.56, 22.24], [-13.18, 1.03, 20.8], [-4.26, 1.03, 20.8], [-1.74, 0.89, 19.92], [-3.22, 3.27, 19.71], [-0.26, 3.26, 19.7], [-12.21, 0.0, 32.92], [-12.21, 2.47, 32.91], [-7.29, 3.7, 31.82], [-10.16, 3.7, 31.82], [-8.72, 1.23, 31.8], [-11.21, 1.24, 30.78], [-6.24, 1.23, 30.78], [-8.72, 0.01, 29.36], [-8.72, 2.46, 29.36], [-6.42, 3.7, 29.35], [-11.03, 3.7, 29.34], [-6.23, 1.24, 27.89], [-11.22, 1.24, 27.9], [-8.72, 1.24, 27.02], [-10.15, 3.71, 26.83], [-7.3, 3.71, 26.83], [-12.21, 2.47, 25.8], [-12.21, 0.01, 25.81], [-7.29, 1.29, 24.78], [-10.15, 1.29, 24.78], [-8.72, 3.78, 24.62], [-11.22, 3.76, 23.69], [-6.23, 3.76, 23.69], [-8.72, 2.63, 22.26], [-8.72, 0.16, 22.31], [-6.42, 1.39, 22.24], [-11.02, 1.39, 22.24], [-6.2, 3.91, 20.8], [-11.24, 3.92, 20.79], [-8.72, 4.05, 19.92], [-10.21, 1.68, 19.71], [-7.24, 1.68, 19.71]], "largest_force_eV_per_A": 0.057}, "run_times": ["structure search with the learned potential PET-MAD and D3 (120 atoms): 211 s on 16 vCPUs (AMD EPYC).", "r²SCAN+rVV10 relaxation of a slab in our DFT code, 8 runs (56 to 120 atoms): 1,615 to 4,578 s each on 16 vCPUs (Intel Xeon).", "r²SCAN+rVV10 single point of a slab in our DFT code, 4 runs (56 to 120 atoms): 454 to 2,432 s each on 16 vCPUs (Intel Xeon).", "r²SCAN+rVV10 relaxation of a slab in our DFT code, 3 runs (64 atoms): 118 to 139 s each on 16 vCPUs (Intel Xeon).", "r²SCAN+rVV10 single point of a slab in our DFT code, 3 runs (64 atoms): 71 to 89 s each on 16 vCPUs (Intel Xeon)."]}